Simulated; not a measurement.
{"formula": "Pd2SnS3", "space_group": "P-3m1", "property": "plasma frequency and Fermi velocity", "method": {"name": "r²SCAN", "program": "The DFT code and BoltzTraP2 26.3.1", "known_error": "In our tests on 28 metals, its plasma frequencies missed the measured ones by 13% in the median and were mostly too high, most of all in the magnets Fe and FeSn, at 1.7 and 2.6 times the measured."}, "notes": ["BoltzTraP2 interpolated the bands from 677 irreducible k-points. The sums over the Fermi surface are at 300 K, without spin–orbit coupling. The plasma frequency is Drude's, unscreened. All electrons are taken to have one mean free path λ, which isn't calculated. Correlations that make electrons heavier are left out.", "These are the figures of the magnetic order that is given, and can change much with that order.", "The remaining notes are on the crystal's structure and ground state.", "r²SCAN can give a metal moments that are too large, or that the real one lacks, and can choose the wrong order."], "values": {"plasma_frequency_eV": 2.71, "rms_fermi_velocity_1e5_m_per_s": 3.56, "resistivity_times_mean_free_path_1e-16_ohm_m2": 26.2, "lowest_plasma_frequency_eV": 2.7, "highest_plasma_frequency_eV": 2.71, "resistivity_times_mean_free_path_along_best_axis_1e-16_ohm_m2": 25.2, "resistivity_times_mean_free_path_along_worst_axis_1e-16_ohm_m2": 28.3, "spin_polarisation_of_current_percent": -15}, "structure": {"cell": {"a": 7.326, "c": 5.004}, "sites": [["Pd", "1a", 0, 0, 0], ["Pd", "3e", 0.5, 0, 0], ["Sn", "2d", "1/3", "2/3", 0.3989], ["S", "6i", 0.1765, 0.8235, 0.7608]], "relaxed_in": "r²SCAN", "starting_structure": "a calculated one from the Alexandria database"}, "ground_state": {"method": "r²SCAN", "program": "dft", "energy_above_hull_meV_per_atom": 115, "magnetic_order": "ferromagnetic"}, "notes_on_the_results": {"notes": ["The plasma frequency is 2.71 eV in the ab plane and 2.70 along c, with a root mean square of 2.71.", "The resistivity times λ is 25.2 × 10⁻¹⁶ Ω m² in the ab plane and 28.3 along c, with a harmonic mean of 26.2.", "The mean plasma frequency is 1.77 eV for the majority spin and 2.05 eV for the minority spin, which add in squares. In these sums the two spins have 0.19 and 0.24 states per eV and atom, with root-mean-square velocities of 3.54 and 3.58 × 10⁵ m/s. With one relaxation time, the current's spin polarisation is 15%, in favour of the minority spin."]}, "run_times": {"this_property": ["r²SCAN single point with band energies, 8 runs (12 atoms, 480 k-points, spin-polarised): from 23 s (bands at 338 k-points) to 40 s (bands at 320 k-points) on 16 vCPUs, summing to 3.9 min.", "BoltzTraP2, band interpolation and Boltzmann transport, 4 runs (12 atoms, 9 bands): from 4 s (53 irreducible k-points) to 7 s (677 irreducible k-points) on 4 vCPUs (Intel Xeon), summing to 19 s.", "Together these used 63 vCPU-minutes."]}}